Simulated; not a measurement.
{"formula": "Pd3P2S8", "space_group": "P-3m1", "property": "effective masses", "method": {"name": "r²SCAN+rVV10 without spin–orbit coupling or phonons, as the bare bands' conductivity masses, averaged over each edge's carriers at 300 K", "program": "The DFT code and BoltzTraP2 26.3.1", "known_error": "In our tests against HSE06 with spin–orbit coupling, r²SCAN's mean masses were 8% off for the electrons of 12 semiconductors and 13% off for the holes of nine, which were mostly too light."}, "notes": ["A carrier's mass is the harmonic mean over directions.", "The distance to the next band is the least at one k-point, among the states within 0.1 eV of the edge.", "Spin–orbit coupling splits a degenerate valence top, and can make the holes' density-of-states mass lighter.", "The remaining notes are on the crystal's structure and ground state.", "The gap in r²SCAN+rVV10 is typically 20 to 30% too narrow, by our tests."], "structure": {"cell": {"a": 6.882, "c": 7.242}, "sites": [["Pd", "3e", 0.5, 0, 0], ["P", "2d", "1/3", "2/3", 0.3333], ["S", "2d", "1/3", "2/3", 0.5972], ["S", "6i", 0.1794, 0.8206, 0.1872]], "relaxed_in": "r²SCAN+rVV10", "starting_structure": "a measured one from the Crystallography Open Database"}, "values": {"electron_mass_mₑ": 1.3, "electron_masses_by_direction_mₑ": {"in the ab plane": 1.5, "along c": 0.99}, "electron_density_of_states_mass_mₑ": 2.2, "effective_density_of_conduction_states_at_300_K_per_cm3": 8.1e+19, "conduction_bottom_at": "K", "distance_to_the_next_conduction_band_eV": 0.2, "hole_mass_mₑ": 1.8, "hole_masses_by_direction_mₑ": {"in the ab plane": 1.6, "along c": 2.1}, "hole_density_of_states_mass_mₑ": 3.3, "effective_density_of_valence_states_at_300_K_per_cm3": 1.5e+20, "valence_top_at": "A", "distance_to_the_next_valence_band_eV": 0.0}, "ground_state": {"method": "r²SCAN+rVV10", "program": "dft", "energy_above_hull_meV_per_atom": 0, "magnetic_order": "none"}, "notes_on_the_results": {"notes": ["Two bands meet at the valence top."]}, "run_times": {"this_property": ["r²SCAN+rVV10 single point with band energies, 2 runs (13 atoms, 48 k-points): 10 s (bands at 10 k-points) and 23 s (bands at 27 k-points) on 4 vCPUs.", "r²SCAN+rVV10 single point with band energies, 4 runs (13 atoms, 48 k-points): from 11 s (bands at 257 k-points) to 30 s (bands at 320 k-points) on 16 vCPUs, summing to 82 s.", "BoltzTraP2, band interpolation and Boltzmann transport (13 atoms, 6 bands, 429 irreducible k-points): 14 s on 4 vCPUs (Intel Xeon).", "Together these used 25 vCPU-minutes."]}}